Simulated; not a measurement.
{"formula": "Zr4CuInC2", "space_group": "P-6m2", "property": "relaxed structure and formation energy", "method": {"name": "r²SCAN", "program": "dft", "known_error": "On alloys and other crystals with few anions or none in our tests, it missed measured formation enthalpies by 0.05 eV per atom and volumes by 1.5% on average. Its competing phases and elements may have used any of our builds. Put on one zero, their energies agreed within 0.13 meV per atom in nine of ten, but about one magnetic run in fifty ended in another state."}, "notes": ["A learned potential took the relaxation's first steps, and DFT finished it. No distortion of lower symmetry was looked for, except any that an order of spins or orbitals brings, so the crystal may be unstable against one.", "The hull is built from a list of measured and predicted phases of these elements, in the same method. Most of those were relaxed by a learned potential and then loosely by DFT, which in a few left the potential's cell as it was.", "In our tests the cohesive energies of 22 transition metals missed by 0.4 eV per atom on average, and a compound carries its elements' errors in proportion.", "The states at the Fermi level are averaged over about 0.1 eV.", "A label such as Zr1 counts that element's sites, in the structure's order.", "Our list of phases has no other structure of this formula, so none was compared."], "values": {"formation_energy_eV_per_atom": -0.632, "energy_above_hull_meV_per_atom": 98, "cohesive_energy_eV_per_atom": 6.17, "band_gap_eV": 0.0, "states_at_fermi_level_per_eV_per_atom": 0.6, "unenhanced_sommerfeld_coefficient_mJ_per_K2_per_mol_of_atoms": 1.42, "density_g_per_cm3": 6.87, "volume_Å3_per_atom": 17.15, "magnetic_order": "none", "dimensions_of_bonding": 3, "is_polar": false, "nearest_neighbours_Å": {"Zr–C": 2.29, "Zr–Cu": 2.79, "Zr–In": 3.17}, "neighbours": {"Zr1": "3 C at 2.29 Å, 3 In at 3.17 Å and 9 Zr (3 at 3.20 and 6 at 3.35 Å)", "Zr2": "3 C at 2.34 Å, 3 Cu at 2.79 Å and 9 Zr (3 at 3.20 and 6 at 3.35 Å)", "Cu": "6 Zr at 2.79 Å and 6 Cu at 3.35 Å", "In": "6 Zr at 3.17 Å and 6 In at 3.35 Å [anticuboctahedron]", "C": "6 Zr (3 at 2.29 and 3 at 2.34 Å) [CZr₆ octahedron, angles 87 to 94°]"}, "lowest_mixture_of_other_formulas": [{"formula": "Zr3InC2", "space_group": "P6_3/mmc", "share_of_atoms": 0.577, "formation_energy_eV_per_atom": -0.916, "structure_is_from": "Alexandria"}, {"formula": "Zr7Cu10", "space_group": "Cmce", "share_of_atoms": 0.164, "formation_energy_eV_per_atom": -0.183, "structure_is_from": "the Materials Project"}, {"formula": "Zr3CuC", "space_group": "Cmcm", "share_of_atoms": 0.144, "formation_energy_eV_per_atom": -0.523, "structure_is_from": "OQMD"}, {"formula": "Zr2InC", "space_group": "P6_3/mmc", "share_of_atoms": 0.115, "formation_energy_eV_per_atom": -0.832, "structure_is_from": "the Materials Project"}], "energy_above_that_mixture_meV_per_atom": 98}, "structure": {"cell": {"a": 3.347, "c": 14.144}, "sites": [["Zr", "2g", 0, 0, 0.3224], ["Zr", "2h", "1/3", "2/3", 0.1421], ["Cu", "1a", 0, 0, 0], ["In", "1d", "1/3", "2/3", 0.5], ["C", "2i", "2/3", "1/3", 0.236]], "relaxed_in": "r²SCAN", "before_relaxation": {"source": "a calculated one from the Open Quantum Materials Database", "space_group": "P-6m2", "cell": {"a": 3.344, "c": 14.335}, "sites": [["Zr", "2g", 0, 0, 0.3238], ["Zr", "2h", "1/3", "2/3", 0.1455], ["Cu", "1a", 0, 0, 0], ["In", "1d", "1/3", "2/3", 0.5], ["C", "2i", "2/3", "1/3", 0.2375]]}}, "notes_on_the_results": {"notes": ["Through its 3 C, each Zr shares edges with 3 Zr, and corners with 9 Zr (Zr–C–Zr 91 to 178°). That count leaves out Cu and In.", "The formation energy is relative to ω-Zr (lower in r²SCAN than its usual form), fcc Cu, tetragonal In and graphite.", "No lower state came from starting with parallel spins. The first, coarse run had moments, which died in the relaxation."]}, "run_times": {"relaxation_and_ground_state": ["The learned potential PET-MAD, first guess at the structure, which DFT may not use (8 atoms): 16 s on 4 vCPUs (AMD EPYC).", "r²SCAN single point, 5 runs (8 atoms): from 12 s to 42 s (both of those: 363 k-points, spin-polarised, light settings) on 4 vCPUs, summing to 1.7 min.", "r²SCAN relaxation, 2 runs (8 atoms, 363 k-points, spin-polarised, 9 steps): 32 to 35 s each on 16 vCPUs (Intel Xeon).", "r²SCAN single point with band energies (8 atoms, 432 k-points, bands at 150 k-points): 34 s on 4 vCPUs (Intel Xeon).", "Together these used 28 vCPU-minutes."]}}